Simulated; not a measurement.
{"formula": "Ni3Al", "space_group": "Pm-3m", "property": "an error bar on a formation energy", "method": {"name": "BEEF-vdW's ensemble, starting from the crystal as relaxed in r²SCAN", "program": "VASP 6.6.1", "settings": {"compare": "elements"}, "run_in": "BEEF-vdW", "as_run": ["Energies in BEEF-vdW, by VASP. Each spread is one standard deviation over its ensemble of functionals, with the structures and densities held.", "The crystal was relaxed again in BEEF-vdW, from its ground state's magnetic order, and its volume grew by 5.1%."], "by_quantity": ["formation energy: BEEF-vdW, with its ensemble's spread"], "in_general": "The crystal, its elements and competing phases are relaxed in BEEF-vdW, a trained functional with an ensemble of variants (Wellendorff et al., 2012). Of our 124 nonmagnetic compounds, 65% had a measured enthalpy within one spread. BEEF-vdW's formation enthalpies were 0.18 eV per atom too shallow for insulators, 0.12 for carbides, nitrides and borides, and about right for intermetallics. The spread misses errors that all variants share, as in NiO. VASP gives the energies, their parts, forces and stresses, and ASE makes the ensemble's members from the parts. Our own scripts step the structures to their minima, take differences between phases, and work out the members' spread and shares."}, "notes": ["Energies in BEEF-vdW, by VASP. Each spread is one standard deviation over its ensemble of functionals, with the structures and densities held.", "It wasn't set against any competing phase.", "All the ensemble's functionals are GGAs, so its spread leaves out what a U or exact exchange would do to d or f electrons with moments. Our 124 test compounds had no moments."], "structure": {"cell": {"a": 3.526}, "sites": [["Ni", "3c", 0, 0.5, 0.5], ["Al", "1a", 0, 0, 0]], "relaxed_in": "r²SCAN", "starting_structure": "a calculated one from the Materials Project"}, "values": {"formation_energy_in_BEEF-vdW_in_eV_per_atom": -0.425, "spread_of_the_formation_energy_over_BEEF-vdW's_ensemble_in_eV_per_atom": 0.037}, "notes_on_the_results": {"notes": ["The crystal was relaxed again in BEEF-vdW, from its ground state's magnetic order, and its volume grew by 5.1%.", "Formation energy: −0.425 eV per atom, with a spread of 0.037, from ferromagnetic fcc Ni (space group Fm-3m) and fcc Al (space group Fm-3m)."], "on_the_method": {"uncertainty_of_the_calculation": {"formation energy": "0.04 eV per atom"}}}, "run_times": {"this_calculation": ["VASP, BEEF-vdW single point (4 atoms, 5×5×5 k-mesh, spin-polarised, light settings): 16 s on 16 vCPUs (AMD EPYC).", "The learned potential PET-OMat, finite-difference Hessian to precondition DFT's relaxation, 2 runs (4 atoms): 7 to 8 s each on 4 vCPUs (AMD EPYC).", "VASP, BEEF-vdW relaxation, 2 runs (4 atoms, spin-polarised): 88 s (500 k-points, 4 steps) and 2.9 min (2,916 k-points, 3 steps) on 16 vCPUs (AMD EPYC).", "VASP, BEEF-vdW single point with its error ensemble, 3 runs: from 16 s (1 atom, 19×19×19 k-mesh) to 76 s (4 atoms, 2,916 k-points, spin-polarised) on 16 vCPUs (AMD EPYC), summing to 2.2 min.", "Together these used 1.8 vCPU-hours."]}}